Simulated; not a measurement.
{"formula": "Sr4MnN4", "space_group": "Pnma", "property": "Bader charges", "method": {"name": "r²SCAN, with Bader's analysis of the density", "program": "our DFT code", "known_error": "In our tests on over 100 crystals, our DFT code's and VASP's mean charges of an element differed by 0.01 e in the median, and by about 0.3 e at most, in perchlorates, where our DFT code's match a calculation with all the electrons."}, "notes": ["Sites are numbered by element in the order of the structure's list, and are given only where an element's atoms differ by 0.05 e or more.", "A Bader charge is not an oxidation state: in a salt it's usually smaller, and in an alloy it also counts how the atoms share the space.", "Our own script averages the atoms' charges, and gives any maximum of the density on a bond between two like atoms of a non-metal or metalloid to those atoms.", "The remaining notes are on the crystal's structure and ground state.", "r²SCAN can choose the wrong magnetic order, or give one to a crystal that really has none."], "caution": "The crystal's structure or ground state is in some doubt; see the notes after the results.", "structure": {"cell": {"a": 11.647, "b": 5.239, "c": 11.47}, "sites": [["Sr", "4c", 0.0558, 0.25, 0.1118], ["Sr", "4c", 0.2292, 0.25, 0.4763], ["Sr", "4c", 0.3614, 0.25, 0.1627], ["Sr", "4c", 0.4082, 0.25, 0.8196], ["Mn", "4c", 0.1349, 0.25, 0.8524], ["N", "4c", 0.0687, 0.25, 0.335], ["N", "4c", 0.1812, 0.25, 0.7133], ["N", "4c", 0.2328, 0.25, 0.9722], ["N", "4c", 0.4968, 0.25, 0.609]], "relaxed_in": "r²SCAN", "starting_structure": "a calculated one from the Materials Project"}, "values": {"mean_charges_e": {"Sr": 1.43, "Mn": 0.95, "N": -1.67}, "charges_of_unlike_sites_e": {"Sr1": 1.44, "Sr2": 1.42, "Sr3": 1.4, "Sr4": 1.46, "N1": -2.01, "N2": -1.52, "N3": -1.67, "N4": -1.48}, "mean_basin_volumes_Å3": {"Sr": 19.4, "Mn": 14.9, "N": 20.6}}, "ground_state": {"method": "r²SCAN", "program": "our DFT code", "energy_above_hull_meV_per_atom": 46, "magnetic_order": "antiferromagnetic"}, "notes_on_the_results": {"notes": ["The remaining notes are on the crystal's structure and ground state.", "Learned potentials relaxed some other structures of this formula and put them higher, and DFT didn't calculate them, so one may still be lower.", "Without a U, the gap in r²SCAN of a compound with moments on an open d shell can be several times too narrow."]}, "run_times": {"this_property": ["Our DFT code, r²SCAN single point with Bader charges (72 atoms, 36 k-points, spin-polarised): 3.2 min on 16 vCPUs (AMD EPYC)."]}}